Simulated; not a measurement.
{"formula": "LuOBr", "space_group": "R-3m", "property": "spin–orbit splittings at the band edges", "method": {"name": "r²SCAN with spin–orbit coupling", "program": "dft", "known_error": "In our tests on 11 semiconductors with no atom heavier than tellurium, r²SCAN's split-off energies were typically 5% under the measured ones (in Carrier and Wei, arXiv:cond-mat/0403409), while its gaps are usually too narrow, and its spin splittings have had only one test against measurement (Sakano et al., arXiv:1205.3005)."}, "notes": ["The bands, and so the gap, were made self-consistent with spin–orbit coupling, with no atom moved.", "The crystal has an inversion, which with time reversal keeps every level twofold, so no band's spins are split.", "r²SCAN puts lutetium's filled 4f level too high, so it may form the valence top here or mix into it, where a real crystal's doesn't.", "Coordinates of k are in the reciprocal axes of the conventional cell.", "The remaining notes are on the crystal's structure and ground state.", "The gap in r²SCAN+rVV10 is typically 20 to 30% too narrow, by our tests."], "structure": {"cell": {"a": 3.726, "c": 29.403}, "sites": [["Lu", "6c", 0, 0, 0.2139], ["O", "6c", 0, 0, 0.1382], ["Br", "6c", 0, 0, 0.3883]], "relaxed_in": "r²SCAN+rVV10", "starting_structure": "a calculated one from the Alexandria database"}, "values": {"r²SCAN_gap_without_the_coupling_eV": 4.2, "r²SCAN_gap_with_the_coupling_eV": 4.02, "valence_top_at": "zone-boundary point k = (0, 0, 1.5)", "conduction_bottom_at": "near k = (0.33, 0.33, 0)", "valence_spin_splitting_meV": 0, "valence_spin_splitting_coefficient_α_eV_Å": 0, "conduction_spin_splitting_meV": 0, "conduction_spin_splitting_coefficient_α_eV_Å": 0}, "ground_state": {"method": "r²SCAN+rVV10", "program": "dft", "energy_above_hull_meV_per_atom": 0, "magnetic_order": "none"}, "notes_on_the_results": {"notes": ["Without the coupling, neither edge is a threefold level that lies clear of the other bands, so no split-off energy is given."]}, "run_times": {"this_property": ["r²SCAN single point, 2 runs (6 atoms): 5 s (100 k-points) and 11 s (432 k-points) on 4 vCPUs (Intel Xeon).", "r²SCAN single point with band energies, 2 runs (6 atoms, 100 k-points): 9 s (bands at 37 k-points) and 10 s (bands at 82 k-points) on 4 vCPUs (Intel Xeon).", "r²SCAN+SOC single point with band energies (6 atoms, 100 k-points, with a search for the band edges over many further k-points): 6 s on 16 vCPUs (Intel Xeon).", "Together these used 3.9 vCPU-minutes."]}}